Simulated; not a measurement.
{"material": "amorphous Si₇₁P₁₈Y₁₁ oxide", "nominal_atomic_percent": {"O": 67.05, "P": 5.93, "Si": 23.39, "Y": 3.62}, "how_its_cells_were_made": "The learned potential PET-MAD-S 1.6 cooled 6 melts of about 101 atoms (starting temperature 4100 to 4400 K) at 90 to 98 K/ps, with its pressure corrected to DFT's, to 45% of their starting temperature, and then to 300 K in a few ps. VASP, in r²SCAN+rVV10 without spin, then relaxed each glass's atoms and volume at 0 K. Springs kept the hot anions from pairing. So fast a quench leaves more disorder than a real glass has, and the composition may really crystallise or unmix.", "cell": "Number 6 of 6. One cell's values scatter about the glass's.", "atoms_in_the_cell": {"O": 67, "P": 6, "Si": 23, "Y": 4}, "structure": {"method": "A learned potential's quench, last relaxed in r²SCAN+rVV10 by our DFT code.", "cubic_cell_side_angstrom": 11.236, "positions_angstrom": {"O": [[6.56, 2.08, 10.69], [8.51, 7.6, 6.57], [9.16, 5.6, 5.12], [8.13, 10.96, 3.99], [1.79, 0.69, 2.3], [4.93, 5.95, 8.37], [10.81, 0.26, 0.93], [9.81, 10.2, 6.0], [11.19, 5.18, 2.58], [3.44, 1.51, 3.89], [7.16, 6.94, 4.25], [2.37, 4.99, 3.21], [6.13, 6.29, 1.81], [4.09, 10.85, 2.53], [9.15, 1.42, 5.57], [4.66, 3.63, 2.97], [10.55, 3.49, 4.96], [8.82, 0.99, 10.78], [10.83, 0.12, 8.18], [8.76, 3.84, 6.9], [8.0, 4.95, 0.8], [6.9, 9.2, 11.11], [10.09, 8.93, 8.25], [2.99, 7.64, 7.73], [3.35, 8.36, 2.24], [10.34, 3.01, 0.74], [0.53, 1.04, 4.92], [4.12, 9.82, 0.12], [1.72, 5.89, 0.95], [1.94, 11.21, 11.1], [1.85, 0.93, 7.51], [9.6, 6.54, 8.84], [4.78, 5.88, 4.05], [1.25, 7.21, 3.06], [3.58, 3.89, 5.38], [6.71, 5.66, 6.44], [4.13, 0.59, 9.61], [8.33, 8.51, 1.88], [9.8, 4.08, 9.29], [2.57, 9.65, 9.21], [6.99, 0.01, 9.3], [2.03, 9.57, 4.24], [5.83, 9.0, 2.06], [11.07, 2.34, 7.16], [8.95, 1.6, 2.17], [4.29, 1.4, 6.47], [10.99, 5.18, 7.15], [3.83, 1.76, 1.32], [0.63, 1.99, 9.53], [2.78, 4.04, 10.52], [6.57, 1.73, 2.91], [7.59, 8.21, 8.83], [7.2, 10.96, 6.43], [7.2, 4.59, 8.81], [0.74, 5.6, 9.69], [5.07, 8.28, 9.37], [5.55, 4.5, 0.16], [5.99, 2.9, 5.16], [7.33, 10.88, 1.53], [1.05, 9.48, 1.73], [3.11, 6.65, 10.17], [7.05, 4.42, 3.37], [8.1, 2.1, 8.7], [5.21, 3.6, 7.48], [1.08, 9.5, 6.97], [3.69, 10.01, 6.84], [6.69, 6.61, 10.7]], "P": [[6.61, 5.48, 0.53], [7.22, 9.31, 1.39], [0.58, 1.38, 8.2], [7.55, 1.25, 9.91], [3.31, 0.98, 2.49], [1.3, 5.81, 2.42]], "Si": [[7.87, 6.47, 5.63], [9.83, 1.51, 0.72], [9.95, 4.54, 6.07], [3.22, 10.68, 10.28], [10.69, 5.34, 8.77], [8.96, 7.81, 8.11], [4.33, 9.49, 1.67], [6.03, 4.98, 7.75], [7.76, 0.64, 2.74], [6.26, 5.93, 3.38], [10.69, 1.96, 5.59], [8.52, 11.16, 5.58], [8.49, 3.65, 8.48], [1.91, 8.74, 2.93], [3.77, 4.6, 3.93], [1.05, 10.99, 1.17], [4.68, 2.89, 6.12], [2.55, 9.21, 7.66], [2.09, 5.45, 10.59], [6.07, 3.09, 3.58], [10.78, 10.01, 7.28], [6.55, 8.07, 10.01], [3.98, 7.13, 8.91]], "Y": [[9.38, 4.07, 2.26], [2.42, 0.17, 5.46], [4.38, 2.66, 10.69], [5.43, 11.15, 7.65]]}}, "density": {"method": "The volume that VASP's r²SCAN+rVV10 gave after the learned potential's quench.", "known_error": "It was 4% from the measured density (root mean square) in 45 oxide glasses and dense films.", "g_per_cm3": 2.64}, "thermal_conductivity": {"method": "Calculated by the harmonic theory of Allen and Feldman, in r²SCAN+rVV10 without spin, by our plane-wave PAW DFT code. That relaxed the cell's atoms again at its volume, to 0.003 eV/Å, and found its force constants by perturbation theory, at 500 eV and Γ. They were interpolated to 4×4×4 wavevectors, with the long-ranged forces of the Born charges. A mode's diffusivity sums its couplings to the others by the heat flux, and we gave that sum's delta function a Gaussian's standard deviation of 1.5 meV, which is four spacings of the lower half of the modes. The modes have Bose–Einstein statistics, and the structure is frozen at every temperature. Anharmonicity, the long free paths of sound waves, any electrons' heat and a film's interfaces are left out.", "known_error": "It usually reads low, and it failed its check on films. For about 55 bulk oxide glasses at room temperature, it gave a median 0.8 of the measured value, and 0.65 to 1.1 for eight in ten. About a quarter of those were measured as diffusivities, which we multiplied by our own heat capacities. For 19 oxide and nitride films the median was 0.8 too, but that range was 0.5 to 1.6, and it predicted the changes between one laboratory's films no better than assuming none. In–Zn and In–Ga–Zn oxides read 0.45 to 0.75, and no oxide of Hf or Zr could be checked. Other temperatures are nearly unchecked, and the cold values can be much lower still, as Si₃N₄'s was at 100 K.", "at_300_k_w_per_m_k": 0.738, "along_x_y_and_z_at_300_k_w_per_m_k": [0.826, 0.697, 0.691], "by_temperature_w_per_m_k": {"100 K": 0.409, "150 K": 0.538, "200 K": 0.625, "250 K": 0.689, "300 K": 0.738, "400 K": 0.809, "500 K": 0.856, "600 K": 0.887}}, "dielectric_response": {"method": "Perturbation theory in r²SCAN+rVV10 by our DFT code, on a shifted 2×2×2 mesh, with the ions' part from the harmonic modes at Γ. One soft mode can dominate that part in a cell.", "known_error": "These weren't themselves checked against measurements. In 356 oxide cells both constants were a median 2% above those of a method in VASP, whose static constant erred by about 25% against measured oxides. That one was 1.6 to 1.8 times too high for five of nine films with much La or Zr, and only 0.4 to 0.6 of the four highest measured constants, those of Nb₂O₅, SrTa₂O₆, LaLuO₃ and a bismuth borate.", "electronic_dielectric_constant": 2.36, "static_dielectric_constant": 5.08, "mean_born_charges_e": {"O": -1.65, "P": 3.6, "Si": 3.23, "Y": 3.62}}, "run_times": ["r²SCAN+rVV10 relaxation, perturbation theory with a field and Allen–Feldman sums in our DFT code (100 atoms): 452 s on 16 vCPUs (AMD EPYC)."]}